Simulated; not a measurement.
{"formula": "YIrAl4", "space_group": "Pmma", "property": "plasma frequency and Fermi velocity", "method": {"name": "r²SCAN", "program": "The DFT code and BoltzTraP2 26.3.1", "known_error": "In our tests on 28 metals, its plasma frequencies missed the measured ones by 13% in the median and were mostly too high, most of all in the magnets Fe and FeSn, at 1.7 and 2.6 times the measured."}, "notes": ["BoltzTraP2 interpolated the bands from 430 irreducible k-points. The sums over the Fermi surface are at 300 K, without spin–orbit coupling. The plasma frequency is Drude's, unscreened. All electrons are taken to have one mean free path λ, which isn't calculated. Correlations that make electrons heavier are left out."], "values": {"plasma_frequency_eV": 2.57, "rms_fermi_velocity_1e5_m_per_s": 4.24, "resistivity_times_mean_free_path_1e-16_ohm_m2": 36.8, "lowest_plasma_frequency_eV": 2.54, "highest_plasma_frequency_eV": 2.62, "resistivity_times_mean_free_path_along_best_axis_1e-16_ohm_m2": 34.2, "resistivity_times_mean_free_path_along_worst_axis_1e-16_ohm_m2": 38.7}, "structure": {"cell": {"a": 7.76, "b": 4.092, "c": 6.841}, "sites": [["Y", "2e", 0.25, 0, 0.3769], ["Ir", "2e", 0.25, 0, 0.8002], ["Al", "2a", 0, 0, 0], ["Al", "2f", 0.25, 0.5, 0.0438], ["Al", "4j", 0.0643, 0.5, 0.6903]], "relaxed_in": "r²SCAN", "starting_structure": "a calculated one from the Alexandria database"}, "ground_state": {"method": "r²SCAN", "program": "dft", "energy_above_hull_meV_per_atom": 99, "magnetic_order": "none"}, "notes_on_the_results": {"notes": ["The plasma frequency is 2.62 eV along c, 2.56 along a and 2.54 along b, with a root mean square of 2.57. On their own k-mesh, these sums have 0.25 states per eV and atom at the Fermi level.", "The resistivity times λ is 34.2 × 10⁻¹⁶ Ω m² along c, 37.8 along a and 38.7 along b, with a harmonic mean of 36.8."]}, "run_times": {"this_property": ["r²SCAN single point with band energies, 5 runs (12 atoms, 224 k-points): from 6 s (bands at 69 k-points) to 31 s (bands at 430 k-points) on 16 vCPUs (Intel Xeon), summing to 78 s.", "BoltzTraP2, band interpolation and Boltzmann transport, 3 runs (12 atoms, 7 bands): from 4 s (69 irreducible k-points) to 5 s (430 irreducible k-points) on 4 vCPUs (Intel Xeon), summing to 14 s.", "Together these used 22 vCPU-minutes."]}}